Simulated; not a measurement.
{"formula": "Y3BiO6", "space_group": "R-3", "property": "band gap", "method": {"name": "HSE06, without phonons or spin–orbit coupling, but for the values that name the coupling", "program": "dft", "known_error": "In our tests on 56 compounds of Tl, Pb or Bi, HSE06 without spin–orbit coupling missed the measured gap by 0.5 eV on average, and was usually too wide."}, "notes": ["HSE06's band edges were sought on its k-mesh, at points where the ground state's bands lie at or near their edges, and where its own levels pointed to a narrower gap. So a place that symmetry doesn't fix is usually taken from those bands, and is only rough.", "The change that spin–orbit coupling makes to the gap is from HSE06 made self-consistent with it.", "In our tests on 16 gaps under 4 eV, HSE06 with the coupling was 0.2 eV narrower than measured on average, and it can be 1 eV narrower in an ionic crystal.", "Coordinates of k are in the reciprocal axes of the conventional cell."], "values": {"band_gap_eV": 3.84, "gap_type": "indirect, but nearly direct", "valence_top_at": "near k = (0.04, 0.02, 0.9)", "conduction_bottom_at": "zone-boundary point k = (0.5, 0.5, 0)", "least_direct_gap_eV": 3.86, "least_direct_gap_at": "zone-boundary point k = (0.5, 0.5, 0)", "band_gap_with_spin_orbit_eV": 3.4, "least_direct_gap_with_spin_orbit_eV": 3.41}, "structure": {"cell": {"a": 9.685, "c": 11.482}, "sites": [["Y", "18f", 0.0384, 0.2647, 0.2102], ["Bi", "3a", 0, 0, 0], ["Bi", "3b", 0, 0, 0.5], ["O", "18f", 0.023, 0.2253, 0.4017], ["O", "18f", 0.028, 0.1892, 0.8623]], "relaxed_in": "r²SCAN", "starting_structure": "a calculated one from the Alexandria database"}, "ground_state": {"method": "r²SCAN", "program": "dft", "energy_above_hull_meV_per_atom": 90, "band_gap_eV": 3.15, "band_gap_with_spin_orbit_eV": 2.73, "magnetic_order": "none"}, "run_times": {"this_property": ["HSE06 single point with band energies, 2 runs (20 atoms, 3×3×3 k-mesh): 17 s (bands at 2 k-points) and 17 s (bands at 3 k-points) on 16 vCPUs (AMD EPYC).", "HSE06+SOC single point with band energies (20 atoms, 3×3×3 k-mesh, bands at 3 k-points): 1.9 min on 32 vCPUs (AMD EPYC).", "Together these used 69 vCPU-minutes."]}}